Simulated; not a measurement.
{"material": "amorphous Ti₅₃Ta₂₇La₂₀ oxide", "family": "optical oxide films and glasses", "design": {"base": "Ti", "second": "La", "second_percent": 20, "third": "Ta", "third_percent": 27, "fourth": null, "fourth_percent": 0}, "nominal_atomic_percent": {"La": 6.59, "O": 67.05, "Ta": 8.9, "Ti": 17.46}, "method": "One cell of this glass, which learned potentials quenched from the melt and DFT then relaxed. One cell's values scatter about the glass's. Springs kept the hot anions from pairing. So fast a quench leaves more disorder than a real glass has, and the composition may really crystallise or unmix. VASP then calculated the cells in r²SCAN+rVV10 at one k-point, without spin. A cell counts as relaxed if no force is over 0.15 eV/Å. A learned potential proposes how the ions follow a strain or a field, and directions in which it slides are pinned. That can leave one cell's modulus a fifth too high. The moduli are Voigt's averages, an upper bound. Neighbours are counted within 1.32 times the cation's usual distance to its three nearest anions, and their means are over the cations. The mean bond length averages each kind of bond's median. The formation energy is from the elements' crystals and molecules, whose runs had their own cutoff and k-meshes, with no correction. The electrons' responses are plain r²SCAN's. The spectrum is of independent electrons on a finer mesh, with the empty bands raised by HSE06's shift. Tauc's line is fitted where α is 30,000 to 200,000 per cm, and no gap is given where it ends well below the cells' lowest transitions. The index is at 633 nm, from ε∞ in a finite field, with that spectrum's dispersion.", "check_against_measurements": {"summary": "Against measurements on dense films and bulk glasses of oxides and oxynitrides, this method's mean error, and its root-mean-square error in a change, were: density 1% low and 5% (45 cases); Young's modulus 18% low and 21% (29 cases); index 1% high and 3% (34 cases); dielectric constant κ 3% low and 37% (76 cases); Tauc gap 13% low and 23% (31 cases, and 1 with no value). Over amorphous materials of all sorts, they were 1% high and 2% for 50 bond lengths, and 1% high and 13% for 53 coordination numbers. No formation energy or thermal conductivity was compared.", "properties": {"density": {"bar": "met", "least_change_taken_as_resolved": "12%"}, "Young's modulus": {"bar": "missed, with an error in a change of 21% (23% among films), against a bar of 11% and 64% for predicting no change", "least_change_taken_as_resolved": "26%"}, "refractive index": {"bar": "missed, with an error in a change of 4.1% among films, against a bar of 3.5% and 19% for predicting no change", "least_change_taken_as_resolved": "7%"}, "dielectric constant κ": {"bar": "missed, with an error in a change of 37% (45% among films), against a bar of 15% and 90% for predicting no change", "least_change_taken_as_resolved": "57%"}, "Tauc gap": {"bar": "missed, with an error in a change of 23%, against a bar of 9% and 39% for predicting no change", "least_change_taken_as_resolved": "26%"}, "mean bond length": {"bar": "missed, with an error in a change of 2.7% among films, against a bar of 2% and 22% for predicting no change", "least_change_taken_as_resolved": "4%"}, "mean coordination number": {"bar": "missed, with an error in a change of 13% (15% among films), against a bar of 10% and 69% for predicting no change", "least_change_taken_as_resolved": "17%"}}}, "atoms_in_the_cell": {"La": 7, "O": 69, "Ta": 9, "Ti": 18}, "density_g_per_cm3": 5.661, "youngs_modulus_gpa": 106.964, "mean_coordination": 6.265, "mean_bond_length_angstrom": 2.104, "formation_energy_ev_per_atom": -3.358, "static_dielectric_constant": 25.793, "refractive_index": 2.218, "tauc_gap_ev": 4.364, "bulk_modulus_gpa": 94.897, "shear_modulus_gpa": 40.76, "electronic_dielectric_constant": 4.692, "hse06_gap_between_levels_at_gamma_ev": 4.384, "failures": [], "structure_from_the_learned_potential": {"cubic_cell_side_angstrom": 11.046, "positions_angstrom": {"La": [[6.435, 7.546, 8.545], [10.253, 8.478, 10.567], [6.233, 1.618, 1.509], [2.421, 6.086, 9.198], [3.184, 9.828, 10.529], [0.157, 0.881, 1.326], [2.838, 2.449, 7.143]], "O": [[3.844, 1.187, 5.042], [6.052, 9.373, 1.541], [9.058, 3.058, 8.529], [10.862, 3.269, 1.3], [2.857, 3.916, 3.82], [9.095, 6.517, 10.138], [7.173, 8.305, 3.698], [10.576, 9.551, 8.376], [3.707, 6.446, 5.066], [8.538, 2.149, 1.063], [4.613, 0.994, 10.594], [9.027, 6.586, 5.044], [9.441, 10.253, 0.948], [6.517, 2.749, 9.509], [0.815, 6.866, 7.43], [4.695, 1.084, 7.711], [8.289, 7.854, 0.999], [1.447, 5.839, 2.221], [3.974, 6.322, 2.436], [4.883, 3.77, 0.586], [4.864, 5.348, 8.421], [10.134, 4.699, 7.052], [9.589, 9.022, 3.279], [5.147, 2.893, 3.137], [1.043, 5.948, 4.802], [8.164, 9.271, 9.174], [5.193, 9.749, 6.055], [0.769, 3.225, 5.892], [8.638, 10.489, 5.446], [9.597, 1.971, 5.593], [10.687, 8.749, 5.904], [8.16, 5.889, 8.037], [1.427, 1.699, 3.541], [7.811, 2.719, 3.49], [4.308, 8.654, 3.832], [7.375, 0.646, 10.415], [0.142, 4.862, 9.778], [4.881, 3.691, 6.022], [6.598, 1.388, 5.167], [7.078, 0.21, 7.615], [8.608, 4.16, 10.566], [3.345, 1.629, 1.714], [0.711, 2.259, 8.212], [6.052, 5.051, 3.94], [2.554, 4.871, 7.041], [2.062, 8.465, 8.9], [10.167, 3.92, 3.691], [2.315, 9.009, 5.881], [2.382, 8.901, 1.476], [3.67, 7.312, 10.806], [1.904, 1.416, 10.303], [6.275, 6.499, 1.647], [6.38, 6.236, 6.299], [9.855, 0.701, 7.76], [4.269, 7.465, 7.274], [0.761, 10.332, 10.537], [10.142, 1.344, 10.255], [6.492, 5.706, 10.28], [9.576, 5.414, 1.552], [5.33, 9.77, 9.344], [3.726, 3.314, 9.345], [1.02, 6.831, 0.047], [8.016, 8.508, 6.733], [1.692, 10.825, 7.763], [7.244, 4.317, 1.637], [7.505, 0.04, 2.902], [2.144, 4.128, 0.295], [9.954, 1.148, 3.313], [7.652, 3.86, 5.915]], "Ta": [[8.207, 9.466, 2.066], [8.621, 10.159, 7.611], [7.926, 5.915, 0.553], [5.879, 0.49, 9.243], [1.098, 8.852, 7.331], [9.086, 8.464, 5.051], [0.387, 0.467, 9.018], [5.623, 8.011, 2.708], [4.649, 5.507, 6.497]], "Ti": [[2.524, 5.631, 3.693], [5.461, 4.837, 2.269], [10.243, 2.644, 7.188], [9.485, 4.92, 9.089], [3.237, 2.13, 3.454], [3.143, 2.56, 10.959], [5.452, 4.135, 9.845], [3.966, 8.394, 5.677], [8.405, 0.953, 4.339], [0.529, 4.879, 0.681], [5.278, 0.474, 6.048], [6.427, 3.313, 4.652], [8.506, 2.225, 10.247], [2.541, 7.186, 1.178], [8.187, 5.503, 6.29], [10.961, 2.494, 4.345], [9.122, 3.658, 2.166], [0.822, 5.275, 6.378]]}}, "structure_relaxed_by_dft": {"cubic_cell_side_angstrom": 11.023, "positions_angstrom": {"La": [[6.376, 7.551, 8.51], [10.305, 8.457, 10.612], [6.265, 1.601, 1.477], [2.445, 6.156, 9.089], [3.248, 9.866, 10.497], [0.255, 0.913, 1.386], [2.81, 2.427, 7.184]], "O": [[3.781, 1.165, 5.052], [6.053, 9.324, 1.54], [9.04, 3.059, 8.527], [10.868, 3.279, 1.313], [2.868, 3.912, 3.76], [9.117, 6.512, 10.123], [7.121, 8.272, 3.756], [10.604, 9.64, 8.565], [3.723, 6.438, 4.996], [8.543, 2.168, 1.073], [4.694, 0.982, 10.6], [9.056, 6.57, 5.109], [9.496, 10.243, 1.011], [6.548, 2.721, 9.504], [0.749, 6.887, 7.357], [4.744, 1.092, 7.696], [8.315, 7.845, 1.023], [1.508, 5.793, 2.149], [4.013, 6.362, 2.392], [4.876, 3.747, 0.564], [4.897, 5.351, 8.373], [10.077, 4.691, 7.035], [9.538, 9.005, 3.365], [5.101, 2.775, 3.133], [1.048, 5.938, 4.759], [8.238, 9.093, 9.07], [5.031, 9.714, 6.11], [0.743, 3.22, 5.896], [8.521, 10.499, 5.407], [9.544, 1.96, 5.573], [10.265, 8.931, 6.262], [8.093, 5.842, 8.051], [1.413, 1.701, 3.559], [7.763, 2.725, 3.492], [4.257, 8.692, 3.822], [7.452, 0.623, 10.405], [0.176, 4.871, 9.725], [4.843, 3.647, 6.031], [6.548, 1.357, 5.157], [7.191, 0.164, 7.654], [8.621, 4.166, 10.56], [3.202, 1.607, 1.661], [0.688, 2.301, 8.22], [5.943, 4.973, 3.919], [2.529, 4.874, 6.99], [2.018, 8.502, 8.865], [10.141, 3.931, 3.716], [2.139, 8.922, 5.788], [2.496, 8.879, 1.469], [3.732, 7.319, 10.721], [2.06, 1.367, 10.089], [6.33, 6.489, 1.703], [6.368, 6.196, 6.233], [9.865, 0.705, 7.744], [4.144, 7.404, 7.231], [0.854, 10.362, 10.619], [10.199, 1.382, 10.272], [6.488, 5.693, 10.292], [9.554, 5.41, 1.587], [5.379, 9.748, 9.315], [3.802, 3.308, 9.282], [1.075, 6.825, 0.017], [7.685, 8.537, 6.641], [1.641, 10.835, 7.65], [7.22, 4.299, 1.639], [7.484, 0.045, 2.873], [2.164, 4.045, 0.237], [9.919, 1.189, 3.289], [7.597, 3.817, 5.915]], "Ta": [[8.223, 9.46, 2.078], [8.755, 10.042, 7.547], [7.951, 5.921, 0.562], [5.982, 0.485, 9.181], [1.009, 8.883, 7.317], [8.795, 8.412, 5.055], [0.436, 0.49, 9.05], [5.563, 7.988, 2.712], [4.636, 5.482, 6.443]], "Ti": [[2.512, 5.625, 3.661], [5.475, 4.819, 2.201], [10.208, 2.609, 7.185], [9.48, 4.927, 9.065], [3.231, 2.11, 3.419], [3.222, 2.515, 10.886], [5.489, 4.14, 9.787], [3.837, 8.376, 5.643], [8.359, 0.966, 4.346], [0.592, 4.837, 0.627], [5.202, 0.46, 6.022], [6.361, 3.259, 4.657], [8.536, 2.229, 10.235], [2.612, 7.177, 1.119], [8.17, 5.437, 6.312], [10.923, 2.483, 4.352], [9.117, 3.652, 2.189], [0.789, 5.268, 6.344]]}}, "run_times": ["melt and quench on the learned potential PET-MAD-S 1.6 (with VASP's single points, to correct its pressure), 6 runs (103 to 104 atoms): 8,333 to 12,894 s each on 4 vCPUs (AMD EPYC).", "r²SCAN+rVV10 relaxation in VASP, 6 runs (103 to 104 atoms): 512 to 4,664 s each on 16 vCPUs (AMD EPYC, Intel Xeon).", "r²SCAN response to a field in VASP, 4 runs (103 to 104 atoms): 2,698 to 6,943 s each on 16 vCPUs (AMD EPYC, Intel Xeon).", "r²SCAN+rVV10 force constants in VASP, 4 runs (103 to 104 atoms): 977 to 2,395 s each on 16 vCPUs (AMD EPYC, Intel Xeon).", "r²SCAN+rVV10 elastic constants in VASP, 6 runs (103 to 104 atoms): 1,675 to 3,635 s each on 16 vCPUs (AMD EPYC, Intel Xeon).", "HSE06 levels in VASP, 4 runs (103 to 104 atoms): 422 to 857 s each on 16 vCPUs (AMD EPYC, Intel Xeon).", "r²SCAN optical spectrum in VASP, 4 runs (103 to 104 atoms): 841 to 1,254 s each on 16 vCPUs (AMD EPYC, Intel Xeon)."]}